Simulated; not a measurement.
{"formula": "Hf2NbRh", "space_group": "P4/mmm", "property": "relaxed structure and formation energy", "method": {"name": "r²SCAN", "program": "dft", "known_error": "On alloys and other crystals with few anions or none in our tests, it missed measured formation enthalpies by 0.05 eV per atom and volumes by 1.5% on average. Its competing phases and elements may have used any of our builds. Put on one zero, their energies agreed within 0.13 meV per atom in nine of ten, but about one magnetic run in fifty ended in another state."}, "notes": ["A learned potential took the relaxation's first steps, and DFT finished it. No distortion of lower symmetry was looked for, except any that an order of spins or orbitals brings, so the crystal may be unstable against one.", "The values with spin–orbit coupling rest on a further run, with no atom moved. All the others leave it out.", "The hull is built from a list of measured and predicted phases of these elements, in the same method. Most of those were relaxed by a learned potential and then loosely by DFT, which in a few left the potential's cell as it was.", "In our tests the cohesive energies of 22 transition metals missed by 0.4 eV per atom on average, and a compound carries its elements' errors in proportion.", "The states at the Fermi level are averaged over about 0.1 eV.", "The formation energy is relative to hcp Hf, bcc Nb and fcc Rh.", "Our list of phases has no other structure of this formula, so none was compared."], "structure": {"cell": {"a": 4.757, "c": 3.226}, "sites": [["Hf", "2e", 0, 0.5, 0.5], ["Nb", "1a", 0, 0, 0], ["Rh", "1c", 0.5, 0.5, 0]], "relaxed_in": "r²SCAN", "before_relaxation": {"source": "a calculated one from the Alexandria database", "space_group": "P4/mmm", "cell": {"a": 4.706, "c": 3.341}, "sites": [["Hf", "2e", 0, 0.5, 0.5], ["Nb", "1a", 0, 0, 0], ["Rh", "1c", 0.5, 0.5, 0]]}}, "values": {"formation_energy_eV_per_atom": -0.396, "energy_above_hull_meV_per_atom": 95, "cohesive_energy_eV_per_atom": 6.55, "band_gap_eV": 0.0, "states_at_fermi_level_per_eV_per_atom": 1.01, "unenhanced_sommerfeld_coefficient_mJ_per_K2_per_mol_of_atoms": 2.37, "density_g_per_cm3": 12.58, "volume_Å3_per_atom": 18.25, "magnetic_order": "none", "formation_energy_with_spin_orbit_eV_per_atom": -0.402, "band_gap_with_spin_orbit_eV": 0.0, "states_at_fermi_level_with_spin_orbit_per_eV_per_atom": 1.03, "dimensions_of_bonding": 3, "is_polar": false, "nearest_neighbours_Å": {"Hf–Nb": 2.87, "Hf–Rh": 2.87}, "neighbours": {"Hf": "4 Nb at 2.87 Å, 4 Rh at 2.87 Å and 6 Hf (2 at 3.23 and 4 at 3.36 Å)", "Nb": "8 Hf at 2.87 Å, 2 Nb at 3.23 Å and 4 Rh at 3.36 Å", "Rh": "8 Hf at 2.87 Å, 2 Rh at 3.23 Å and 4 Nb at 3.36 Å"}, "lowest_mixture_of_other_formulas": [{"formula": "Hf2Nb2Rh", "space_group": "I4/mmm", "share_of_atoms": 0.625, "formation_energy_eV_per_atom": -0.403, "structure_is_from": "Alexandria"}, {"formula": "Hf2Rh", "space_group": "Fd-3m", "share_of_atoms": 0.375, "formation_energy_eV_per_atom": -0.639, "structure_is_from": "the Materials Project"}], "energy_above_that_mixture_meV_per_atom": 95}, "notes_on_the_results": {"notes": ["No lower state came from starting with parallel or opposed spins. The first, coarse run had moments, which died in the relaxation."]}, "run_times": {"relaxation_and_ground_state": ["The learned potential PET-MAD, first guess at the structure, which DFT may not use (4 atoms): 15 s on 4 vCPUs (AMD EPYC).", "r²SCAN single point, 16 runs: from 7 s (4 atoms, 432 k-points, light settings) to 47 s (8 atoms, 216 k-points, spin-polarised, light settings) on 4 vCPUs (Intel Xeon), summing to 4.9 min.", "r²SCAN relaxation, 2 runs (4 atoms, 504 k-points, spin-polarised, 4 steps): 27 to 28 s each on 4 vCPUs (Intel Xeon).", "r²SCAN relaxation (4 atoms, 2,744 k-points, 4 steps): 16 s on 16 vCPUs (Intel Xeon).", "r²SCAN single point with band energies (4 atoms, 588 k-points, bands at 284 k-points): 19 s on 4 vCPUs (Intel Xeon).", "r²SCAN single point with density of states (4 atoms, 2,000 k-points): 26 s on 4 vCPUs (Intel Xeon).", "r²SCAN+SOC single point with density of states (4 atoms, 2,000 k-points): 23 s on 16 vCPUs (Intel Xeon).", "Together these used 38 vCPU-minutes."]}}